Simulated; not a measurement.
{"formula": "YMn2AlO2(BO3)2", "space_group": "Pc", "property": "Bader charges", "method": {"name": "r²SCAN+U (U = 1.7 eV on Mn), with Bader's analysis of the density", "program": "our DFT code", "known_error": "In our tests on over 100 crystals, our DFT code's and VASP's mean charges of an element differed by 0.01 e in the median, and by about 0.3 e at most, in perchlorates, where our DFT code's match a calculation with all the electrons."}, "notes": ["Sites are numbered by element in the order of the structure's list, and are given only where an element's atoms differ by 0.05 e or more.", "A Bader charge is not an oxidation state: in a salt it's usually smaller, and in an alloy it also counts how the atoms share the space.", "Our own script averages the atoms' charges, and gives any maximum of the density on a bond between two like atoms of a non-metal or metalloid to those atoms.", "The remaining notes are on the crystal's structure and ground state.", "In our tests on oxides of divalent Mn or Ni, the gap in r²SCAN with a U was mostly too narrow, by up to 1.8 eV.", "r²SCAN+U can choose the wrong magnetic order, or give one to a crystal that really has none."], "values": {"mean_charges_e": {"Y": 2.22, "Mn": 1.57, "Al": 2.58, "B": 2.41, "O": -1.6}, "charges_of_unlike_sites_e": {"O1": -1.62, "O2": -1.51, "O3": -1.59, "O4": -1.58, "O5": -1.64, "O6": -1.6, "O7": -1.64, "O8": -1.58}, "mean_basin_volumes_Å3": {"Y": 11.9, "Mn": 10.2, "Al": 3.6, "B": 1.6, "O": 14.0}}, "structure": {"cell": {"a": 3.327, "b": 9.801, "c": 9.854, "beta": 109.53}, "sites": [["Y", "2a", 0, 0.1423, 0], ["Mn", "2a", 0.2496, 0.351, 0.7603], ["Mn", "2a", 0.4121, 0.1703, 0.4029], ["Al", "2a", 0.696, 0.3692, 0.1635], ["B", "2a", 0.7157, 0.0631, 0.715], ["B", "2a", 0.8731, 0.4184, 0.4607], ["O", "2a", 0.2206, 0.2799, 0.2042], ["O", "2a", 0.4816, 0.2845, 0.9839], ["O", "2a", 0.5765, 0.0143, 0.5765], ["O", "2a", 0.7416, 0.1998, 0.7512], ["O", "2a", 0.7665, 0.4829, 0.3273], ["O", "2a", 0.84, 0.0278, 0.3278], ["O", "2a", 0.8663, 0.4806, 0.5855], ["O", "2a", 0.9913, 0.2844, 0.4755]], "relaxed_in": "r²SCAN+U (U = 1.7 eV on Mn)", "starting_structure": "a calculated one from the Materials Project"}, "ground_state": {"method": "r²SCAN+U", "program": "our DFT code", "energy_above_hull_meV_per_atom": 67, "magnetic_order": "antiferromagnetic"}, "run_times": {"this_property": ["Our DFT code, r²SCAN+U single point with Bader charges (56 atoms, 72 k-points, spin-polarised): 2.1 min on 16 vCPUs (AMD EPYC)."]}}